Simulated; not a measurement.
{"formula": "Ba4Zr3O10", "space_group": "I4/mmm", "property": "point defect", "of": {"defect": "interstitial H"}, "method": {"name": "HSE06 supercell at one k-point, with the atoms held where r²SCAN left them after a search in PBEsol, and corrected for its size", "program": "VASP 6.6.1, with our DFT code for the band gap and the permittivities, and pydefect 0.10.1 for the correction", "known_error": "Hydrogen's levels were 0.09 eV from measured ones on average in eight semiconductors, though in wide gaps it came out deep where a shallow state is also seen."}, "notes": ["Charges from +1 to −1 were calculated, in a supercell of 85 atoms whose images lie 9.4 Å apart. There, at one mean-value k-point, away from Γ, VASP relaxed eleven defect structures with PBEsol, and then, with r²SCAN, the best at each charge that the defect held. A relaxation stops, often at its first step in the second functional, once it is predicted to gain under 4 meV more in the first or 8 meV in the second, and that gain is counted. One that runs out of steps may have up to 50 meV left. The size correction (after Kumagai and Oba) uses a static permittivity of 28 to 47 by axis.", "Only its likeliest places were calculated, so a lower one may have been missed. Only the nearest neighbours are listed, so longer bonds may be left out.", "The remaining notes are on the crystal's structure and ground state.", "The gap in r²SCAN is typically 20 to 30% too narrow, by our tests."], "caution": "Some of these results are doubtful; see the notes after them.", "structure": {"cell": {"a": 4.204, "c": 30.258}, "sites": [["Ba", "4e", 0, 0, 0.2963], ["Ba", "4e", 0, 0, 0.4311], ["Zr", "2a", 0, 0, 0], ["Zr", "4e", 0, 0, 0.1399], ["O", "4c", 0, 0.5, 0], ["O", "4e", 0, 0, 0.0695], ["O", "4e", 0, 0, 0.2089], ["O", "8g", 0, 0.5, 0.139]], "relaxed_in": "r²SCAN", "starting_structure": "a calculated one from the Alexandria database"}, "values": {"host_band_gap_eV": 4.69, "stable_charges": [1, -1], "transition_levels": [{"charges": "+1/-1", "above_valence_band_eV": 3.34, "below_conduction_band_eV": 1.35}]}, "ground_state": {"method": "r²SCAN", "program": "our DFT code", "energy_above_hull_meV_per_atom": 0, "magnetic_order": "none"}, "notes_on_the_results": {"notes": ["VASP then ran HSE06 on four of the defect's structures and on the perfect cell, with the atoms held. Those are the states that were stable in r²SCAN or might become so, and the hybrid hasn't tested any other charge. The valence-band top is the perfect cell's highest level, moved by r²SCAN's step from its k-point to the true top, and the gap of 4.7 eV is HSE06's by our DFT code.", "As the Fermi level rises through the gap, the defect's charge goes from +1 to −1. (+1/−1) lies 3.34 eV above the valence-band top and 1.35 eV below the conduction-band bottom. It takes more than one electron at once (negative U), and there the charge 0 lies 1.19 eV higher.", "Counting from the valence-band top, the study from r²SCAN's energies, in the same gap, has (+1/−1) at 3.27 eV.", "At a charge of +1, it has 1 O at 0.97 Å. At a charge of −1, it has 4 Ba at 2.48 Å and 4 O at 2.74 Å.", "HSE06 often makes so wide a gap too narrow, by a few tenths of an eV or, in the widest, by over 2 eV, so levels may lie further from one edge or both than is given, and one just inside the true gap may be missed."]}, "run_times": {"this_property": ["Our DFT code, r²SCAN single point (17 atoms, 49 k-points): 16 s on 4 vCPUs (Intel Xeon Platinum 8124M).", "Our DFT code, HSE06 single point with band energies (17 atoms, 25 k-points, bands at 3 k-points): 31 s on 16 vCPUs (AMD EPYC).", "Our DFT code, r²SCAN single point with band energies (17 atoms, 81 k-points, bands at 4 k-points): 5 s on 16 vCPUs (AMD EPYC).", "Our DFT code, r²SCAN DFPT Γ-point phonons, permittivity and Born charges with their ground state (17 atoms, 49 k-points, further k-points of its own for the field's response): 30 s on 16 vCPUs (AMD EPYC).", "pydefect, finite-size charge corrections, 19 runs: 2 to 4 s each on 4 vCPUs (AMD EPYC), summing to 52 s.", "Its runs, timed or not, include those on the perfect crystal, and the semilocal search for the defect's structures."]}}